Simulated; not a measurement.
{"formula": "Ti10Ge3As3", "space_group": "P-62m", "property": "Bader charges", "method": {"name": "r²SCAN, with Bader's analysis of the density", "program": "our DFT code", "known_error": "In our tests on over 100 crystals, our DFT code's and VASP's mean charges of an element differed by 0.01 e in the median, and by about 0.3 e at most, in perchlorates, where our DFT code's match a calculation with all the electrons."}, "notes": ["Sites are numbered by element in the order of the structure's list, and are given only where an element's atoms differ by 0.05 e or more.", "A Bader charge is not an oxidation state: in a salt it's usually smaller, and in an alloy it also counts how the atoms share the space.", "Our own script averages the atoms' charges, and gives any maximum of the density on a bond between two like atoms of a non-metal or metalloid to those atoms.", "Electrons between the atoms, as in an electride, count as an atom's unless the density has a maximum there."], "structure": {"cell": {"a": 7.533, "c": 5.175}, "sites": [["Ti", "3f", 0.2555, 0, 0], ["Ti", "3g", 0.7465, 0, 0.5], ["Ti", "4h", "1/3", "2/3", 0.2495], ["Ge", "3f", 0.6148, 0, 0], ["As", "3g", 0.3866, 0, 0.5]], "relaxed_in": "r²SCAN", "starting_structure": "a calculated one from the Alexandria database"}, "values": {"mean_charges_e": {"Ti": 1.11, "Ge": -1.85, "As": -1.83}, "charges_of_unlike_sites_e": {"Ti1": 1.15, "Ti2": 1.12, "Ti3": 1.06}, "mean_basin_volumes_Å3": {"Ti": 11.8, "Ge": 22.6, "As": 22.8}}, "ground_state": {"method": "r²SCAN", "program": "our DFT code", "energy_above_hull_meV_per_atom": 14, "magnetic_order": "none"}, "run_times": {"this_property": ["Our DFT code, r²SCAN single point with Bader charges (16 atoms, 490 k-points): 86 s on 4 vCPUs (Intel Xeon)."]}}